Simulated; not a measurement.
{"series": "On α-AlF₃(01-12) at its sixfold site, a compound of Si hands one Cl to one Al atom, and leaves with one of the surface's halogen atoms", "what_changes": "the ligands that stay", "about": "These values are gathered from the members' own records, and the series may have further members that aren't given here. A pair of members is compared in the methods that have both. The methods disagree on it if two put it in opposite orders, each by more than any stated margin, and it's otherwise too close to tell if one is within that margin. Signs are counted likewise. A percentage is null where the mean size is within the margin. Agreement between methods doesn't show that they're right.", "quantities": [{"quantity": "the largest rise on the whole way from the reactants to the products, any desorption included, in eV", "methods_and_checks": ["A model of a step in thermal atomic layer etching. Materials and reagents are varied systematically, so this pair needn't be a known or workable etch. A star marks what is bound to the surface. Each gas is the one written molecule, though some would condense or form dimers, as those of Al and Ga do strongly. Plane-wave PAW DFT on slabs in the DFT code, with no zero-point terms. A learned potential proposed the structures, r²SCAN+rVV10 converged them, and any other method is a single point on those. This sort missed our check against the temperatures at which chlorosilanes begin to exchange Cl for F on fluoride powders, which tests only an order. Over 14 cases, the path's highest point over the free reagent in r²SCAN+rVV10 put 16 of 22 like pairs (73%) in the measured order, where the mark was 75% and chance gives 50%. No other reagent or sort of surface was tested. Si(CH₃)₄, which doesn't react, lay above SiCl₄ on 5 of the 5 fluorides that have both values, where the mark was 5 of 6. No single step's measured barrier was found. RPBE has no dispersion term, so can put a state that dispersion binds, as it does a large adsorbed molecule, far too high. The methods' agreement is therefore also counted without it. A search with twice the effort and another seed led DFT to a highest saddle or a product over 0.1 eV lower in 8 of 28 repeated cases (by up to 1.19 eV), and to another sort of outcome in 3. On bare oxides alone, it found a lower one in 4 of 7. "], "members": [{"member": "SiCl(CH₃)₃", "note": "No reliable value was found."}, {"member": "SiCl₂(CH₃)₂", "note": "F* + SiCl₂(CH₃)₂ → Cl* + SiFCl(CH₃)₂. Si goes to a bridging F of the same Al atom. The path starts after a move of one of the surface's F, whose barrier is unknown. DFT also followed a path whose top lies 1.17 eV lower. No path was converged up to one of its minima, so a higher saddle may lie there. Its path ends far above the lowest product."}, {"member": "SiCl₃(CH₃)", "note": "F* + SiCl₃(CH₃) → Cl* + SiFCl₂(CH₃). Si goes to a terminal F of the same Al atom. The path starts after a move of one of the surface's F, whose barrier is unknown. No path was converged up to one of its minima, so a higher saddle may lie there. Its own record lists a doubt.", "r²SCAN+rVV10": 1.29, "HSE06-D3(BJ)": 1.21, "rev-vdW-DF2": 1.06, "RPBE": 0.94, "ωB97M-V": 1.28}, {"member": "SiCl₄", "note": "F* + SiCl₄ → Cl* + SiFCl₃. Si goes to a terminal F of the same Al atom. The path starts after a move of one of the surface's F, whose barrier is unknown. No path was converged up to one of its minima, so a higher saddle may lie there. Its own record lists a doubt.", "r²SCAN+rVV10": 1.09, "HSE06-D3(BJ)": 1.0, "rev-vdW-DF2": 0.85, "RPBE": 0.99, "ωB97M-V": 1.07}, {"member": "SiHCl(CH₃)₂", "note": "F* + SiHCl(CH₃)₂ → Cl* + SiHF(CH₃)₂. Si goes to a terminal F of the same Al atom. DFT also followed a path whose top lies 0.59 eV lower. Its path's highest saddle is another motion's. In r²SCAN+rVV10 it is the leaving molecule's desorption (with any later settling of the surface), after the exchange, from the most strongly bound state that a separate search found, into which no path was calculated. Along the path alone it's 1.56 eV. Its own record lists a doubt.", "r²SCAN+rVV10": 1.67, "HSE06-D3(BJ)": 1.57, "rev-vdW-DF2": 1.44, "RPBE": 0.87, "ωB97M-V": 1.65}], "agreement": {"margin": 0.03, "all methods but RPBE": {"on_each_member's_sign": {"agree": 3, "disagree": 0}, "on_each_pair's_order": {"agree": 3, "disagree": 0}}, "all methods": {"on_each_member's_sign": {"agree": 3, "disagree": 0}, "on_each_pair's_order": {"agree": 0, "disagree": 3}}, "HSE06-D3(BJ) against r²SCAN+rVV10": {"on_each_member's_sign": {"agree": 3, "disagree": 0}, "on_each_pair's_order": {"agree": 3, "disagree": 0}, "mean_difference": -0.09, "mean_absolute_difference_as_percent_of_the_mean_size": 6.7, "mean_absolute_difference_in_changes_between_members_as_percent_of_their_mean_size": 3.4}, "rev-vdW-DF2 against r²SCAN+rVV10": {"on_each_member's_sign": {"agree": 3, "disagree": 0}, "on_each_pair's_order": {"agree": 3, "disagree": 0}, "mean_difference": -0.233, "mean_absolute_difference_as_percent_of_the_mean_size": 17.3, "mean_absolute_difference_in_changes_between_members_as_percent_of_their_mean_size": 1.7}, "ωB97M-V against r²SCAN+rVV10": {"on_each_member's_sign": {"agree": 3, "disagree": 0}, "on_each_pair's_order": {"agree": 3, "disagree": 0}, "mean_difference": -0.0167, "mean_absolute_difference_as_percent_of_the_mean_size": 1.2, "mean_absolute_difference_in_changes_between_members_as_percent_of_their_mean_size": 1.7}, "RPBE against r²SCAN+rVV10": {"on_each_member's_sign": {"agree": 3, "disagree": 0}, "on_each_pair's_order": {"agree": 0, "disagree": 3}, "mean_difference": -0.417, "mean_absolute_difference_as_percent_of_the_mean_size": 30.9, "mean_absolute_difference_in_changes_between_members_as_percent_of_their_mean_size": 120.7}}}, {"quantity": "the adsorption energy, in eV", "methods_and_checks": ["A model of a step in thermal atomic layer etching. Materials and reagents are varied systematically, so this pair needn't be a known or workable etch. A star marks what is bound to the surface. Each gas is the one written molecule, though some would condense or form dimers, as those of Al and Ga do strongly. Plane-wave PAW DFT on slabs in the DFT code, with no zero-point terms. A learned potential proposed the structures, r²SCAN+rVV10 converged them, and any other method is a single point on those. This sort missed our check against the temperatures at which chlorosilanes begin to exchange Cl for F on fluoride powders, which tests only an order. Over 14 cases, the path's highest point over the free reagent in r²SCAN+rVV10 put 16 of 22 like pairs (73%) in the measured order, where the mark was 75% and chance gives 50%. No other reagent or sort of surface was tested. Si(CH₃)₄, which doesn't react, lay above SiCl₄ on 5 of the 5 fluorides that have both values, where the mark was 5 of 6. No single step's measured barrier was found. RPBE has no dispersion term, so can put a state that dispersion binds, as it does a large adsorbed molecule, far too high. The methods' agreement is therefore also counted without it. A search with twice the effort and another seed led DFT to a highest saddle or a product over 0.1 eV lower in 8 of 28 repeated cases (by up to 1.19 eV), and to another sort of outcome in 3. On bare oxides alone, it found a lower one in 4 of 7. "], "members": [{"member": "SiCl(CH₃)₃", "note": "F* + SiCl(CH₃)₃ → Cl* + SiF(CH₃)₃. Its own record lists a doubt.", "r²SCAN+rVV10": -1.15, "HSE06-D3(BJ)": -1.09, "rev-vdW-DF2": -0.98, "RPBE": -0.04, "ωB97M-V": -1.13}, {"member": "SiCl₂(CH₃)₂", "note": "F* + SiCl₂(CH₃)₂ → Cl* + SiFCl(CH₃)₂. Its own record lists a doubt.", "r²SCAN+rVV10": -1.02, "HSE06-D3(BJ)": -0.97, "rev-vdW-DF2": -0.84, "RPBE": 0.09, "ωB97M-V": -1.0}, {"member": "SiCl₃(CH₃)", "note": "F* + SiCl₃(CH₃) → Cl* + SiFCl₂(CH₃). Its own record lists a doubt.", "r²SCAN+rVV10": -0.86, "HSE06-D3(BJ)": -0.8, "rev-vdW-DF2": -0.68, "RPBE": 0.24, "ωB97M-V": -0.84}, {"member": "SiCl₄", "note": "F* + SiCl₄ → Cl* + SiFCl₃. Its own record lists a doubt.", "r²SCAN+rVV10": -0.69, "HSE06-D3(BJ)": -0.64, "rev-vdW-DF2": -0.52, "RPBE": 0.39, "ωB97M-V": -0.67}, {"member": "SiHCl(CH₃)₂", "note": "F* + SiHCl(CH₃)₂ → Cl* + SiHF(CH₃)₂. Its own record lists a doubt.", "r²SCAN+rVV10": -1.11, "HSE06-D3(BJ)": -1.04, "rev-vdW-DF2": -0.93, "RPBE": -0.05, "ωB97M-V": -1.1}], "agreement": {"margin": 0.03, "all methods but RPBE": {"on_each_member's_sign": {"agree": 5, "disagree": 0}, "on_each_pair's_order": {"agree": 9, "disagree": 0, "too_close_to_tell": 1}}, "all methods": {"on_each_member's_sign": {"agree": 2, "disagree": 3}, "on_each_pair's_order": {"agree": 9, "disagree": 0, "too_close_to_tell": 1}}, "HSE06-D3(BJ) against r²SCAN+rVV10": {"on_each_member's_sign": {"agree": 5, "disagree": 0}, "on_each_pair's_order": {"agree": 10, "disagree": 0}, "mean_difference": 0.058, "mean_absolute_difference_as_percent_of_the_mean_size": 6.0, "mean_absolute_difference_in_changes_between_members_as_percent_of_their_mean_size": 4.3}, "rev-vdW-DF2 against r²SCAN+rVV10": {"on_each_member's_sign": {"agree": 5, "disagree": 0}, "on_each_pair's_order": {"agree": 10, "disagree": 0}, "mean_difference": 0.176, "mean_absolute_difference_as_percent_of_the_mean_size": 18.2, "mean_absolute_difference_in_changes_between_members_as_percent_of_their_mean_size": 2.6}, "ωB97M-V against r²SCAN+rVV10": {"on_each_member's_sign": {"agree": 5, "disagree": 0}, "on_each_pair's_order": {"agree": 9, "disagree": 0, "too_close_to_tell": 1}, "mean_difference": 0.018, "mean_absolute_difference_as_percent_of_the_mean_size": 1.9, "mean_absolute_difference_in_changes_between_members_as_percent_of_their_mean_size": 1.7}, "RPBE against r²SCAN+rVV10": {"on_each_member's_sign": {"agree": 2, "disagree": 3}, "on_each_pair's_order": {"agree": 9, "disagree": 0, "too_close_to_tell": 1}, "mean_difference": 1.09, "mean_absolute_difference_as_percent_of_the_mean_size": 113.0, "mean_absolute_difference_in_changes_between_members_as_percent_of_their_mean_size": 11.1}}}, {"quantity": "the reaction energy, in eV", "methods_and_checks": ["A model of a step in thermal atomic layer etching. Materials and reagents are varied systematically, so this pair needn't be a known or workable etch. A star marks what is bound to the surface. Each gas is the one written molecule, though some would condense or form dimers, as those of Al and Ga do strongly. Plane-wave PAW DFT on slabs in the DFT code, with no zero-point terms. A learned potential proposed the structures, r²SCAN+rVV10 converged them, and any other method is a single point on those. This sort missed our check against the temperatures at which chlorosilanes begin to exchange Cl for F on fluoride powders, which tests only an order. Over 14 cases, the path's highest point over the free reagent in r²SCAN+rVV10 put 16 of 22 like pairs (73%) in the measured order, where the mark was 75% and chance gives 50%. No other reagent or sort of surface was tested. Si(CH₃)₄, which doesn't react, lay above SiCl₄ on 5 of the 5 fluorides that have both values, where the mark was 5 of 6. No single step's measured barrier was found. RPBE has no dispersion term, so can put a state that dispersion binds, as it does a large adsorbed molecule, far too high. The methods' agreement is therefore also counted without it. A search with twice the effort and another seed led DFT to a highest saddle or a product over 0.1 eV lower in 8 of 28 repeated cases (by up to 1.19 eV), and to another sort of outcome in 3. On bare oxides alone, it found a lower one in 4 of 7. "], "members": [{"member": "SiCl(CH₃)₃", "note": "F* + SiCl(CH₃)₃ → Cl* + SiF(CH₃)₃. The surface after is in the lowest form that was found with the ligand on that atom, and not the path's own. Its own record lists a doubt.", "r²SCAN+rVV10": -0.04, "rev-vdW-DF2": -0.01, "RPBE": 0.07, "HSE06-D3(BJ)": -0.05, "ωB97M-V": -0.07}, {"member": "SiCl₂(CH₃)₂", "note": "F* + SiCl₂(CH₃)₂ → Cl* + SiFCl(CH₃)₂. The surface after is in the lowest form that was found with the ligand on that atom, and not the path's own. Its own record lists a doubt.", "r²SCAN+rVV10": -0.12, "rev-vdW-DF2": -0.08, "RPBE": 0.01, "HSE06-D3(BJ)": -0.12, "ωB97M-V": -0.14}, {"member": "SiCl₃(CH₃)", "note": "F* + SiCl₃(CH₃) → Cl* + SiFCl₂(CH₃). Its own record lists a doubt.", "r²SCAN+rVV10": -0.17, "HSE06-D3(BJ)": -0.17, "rev-vdW-DF2": -0.12, "RPBE": -0.03, "ωB97M-V": -0.19}, {"member": "SiCl₄", "note": "F* + SiCl₄ → Cl* + SiFCl₃. Its own record lists a doubt.", "r²SCAN+rVV10": -0.19, "HSE06-D3(BJ)": -0.19, "rev-vdW-DF2": -0.13, "RPBE": -0.04, "ωB97M-V": -0.21}, {"member": "SiHCl(CH₃)₂", "note": "F* + SiHCl(CH₃)₂ → Cl* + SiHF(CH₃)₂. Its own record lists a doubt.", "r²SCAN+rVV10": -0.04, "HSE06-D3(BJ)": -0.05, "rev-vdW-DF2": -0.02, "RPBE": 0.09, "ωB97M-V": -0.07}], "agreement": {"margin": 0.03, "all methods but RPBE": {"on_each_member's_sign": {"agree": 3, "disagree": 0, "too_close_to_tell": 2}, "on_each_pair's_order": {"agree": 8, "disagree": 0, "too_close_to_tell": 2}}, "all methods": {"on_each_member's_sign": {"agree": 1, "disagree": 2, "too_close_to_tell": 2}, "on_each_pair's_order": {"agree": 8, "disagree": 0, "too_close_to_tell": 2}}, "rev-vdW-DF2 against r²SCAN+rVV10": {"on_each_member's_sign": {"agree": 3, "disagree": 0, "too_close_to_tell": 2}, "on_each_pair's_order": {"agree": 8, "disagree": 0, "too_close_to_tell": 2}, "mean_difference": 0.04, "mean_absolute_difference_as_percent_of_the_mean_size": 35.7, "mean_absolute_difference_in_changes_between_members_as_percent_of_their_mean_size": 23.3}, "HSE06-D3(BJ) against r²SCAN+rVV10": {"on_each_member's_sign": {"agree": 5, "disagree": 0}, "on_each_pair's_order": {"agree": 8, "disagree": 0, "too_close_to_tell": 2}, "mean_difference": -0.004, "mean_absolute_difference_as_percent_of_the_mean_size": 3.6, "mean_absolute_difference_in_changes_between_members_as_percent_of_their_mean_size": 7.0}, "ωB97M-V against r²SCAN+rVV10": {"on_each_member's_sign": {"agree": 5, "disagree": 0}, "on_each_pair's_order": {"agree": 8, "disagree": 0, "too_close_to_tell": 2}, "mean_difference": -0.024, "mean_absolute_difference_as_percent_of_the_mean_size": 21.4, "mean_absolute_difference_in_changes_between_members_as_percent_of_their_mean_size": 7.0}, "RPBE against r²SCAN+rVV10": {"on_each_member's_sign": {"agree": 1, "disagree": 2, "too_close_to_tell": 2}, "on_each_pair's_order": {"agree": 8, "disagree": 0, "too_close_to_tell": 2}, "mean_difference": 0.132, "mean_absolute_difference_as_percent_of_the_mean_size": 117.9, "mean_absolute_difference_in_changes_between_members_as_percent_of_their_mean_size": 20.9}}}]}